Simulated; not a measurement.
{"formula": "ScHfPTe", "space_group": "R3m", "property": "relaxed structure and formation energy", "method": {"name": "r²SCAN", "program": "dft", "known_error": "On compounds other than oxides and halides in our tests, it missed measured formation enthalpies by 0.06 eV per atom and volumes by 1.6% on average. Its competing phases and elements may have used any of our builds. Put on one zero, their energies agreed within 0.13 meV per atom in nine of ten, but about one magnetic run in fifty ended in another state."}, "notes": ["A learned potential took the relaxation's first steps, and DFT finished it. No distortion of lower symmetry was looked for, except any that an order of spins or orbitals brings, so the crystal may be unstable against one.", "The values with spin–orbit coupling rest on a further run, with no atom moved. All the others leave it out.", "The hull is built from a list of measured and predicted phases of these elements, in the same method. Most of those were relaxed by a learned potential and then loosely by DFT, which in a few left the potential's cell as it was.", "In our tests the cohesive energies of 22 transition metals missed by 0.4 eV per atom on average, and a compound carries its elements' errors in proportion.", "Our list of phases has no other structure of this formula, so none was compared."], "caution": "Some of these results are doubtful; see the notes after them.", "structure": {"cell": {"a": 3.818, "c": 20.276}, "sites": [["Sc", "3a", 0, 0, 0], ["Hf", "3a", 0, 0, 0.2007], ["P", "3a", 0, 0, 0.5981], ["Te", "3a", 0, 0, 0.7698]], "relaxed_in": "r²SCAN", "before_relaxation": {"source": "a calculated one from the Alexandria database", "space_group": "R3m", "cell": {"a": 3.814, "c": 20.349}, "sites": [["Sc", "3a", 0, 0, 0], ["Hf", "3a", 0, 0, 0.2004], ["P", "3a", 0, 0, 0.5985], ["Te", "3a", 0, 0, 0.7693]]}}, "values": {"formation_energy_eV_per_atom": -1.333, "energy_above_hull_meV_per_atom": 100, "cohesive_energy_eV_per_atom": 5.34, "band_gap_eV": 0.0, "states_at_fermi_level_per_eV_per_atom": 0.13, "unenhanced_sommerfeld_coefficient_mJ_per_K2_per_mol_of_atoms": 0.31, "density_g_per_cm3": 7.44, "volume_Å3_per_atom": 21.33, "magnetic_order": "none", "formation_energy_with_spin_orbit_eV_per_atom": -1.327, "band_gap_with_spin_orbit_eV": 0.0, "states_at_fermi_level_with_spin_orbit_per_eV_per_atom": 0.12, "dimensions_of_bonding": 3, "is_polar": true, "nearest_neighbours_Å": {"Hf–P": 2.56, "Sc–P": 2.61, "Hf–Te": 2.96}, "neighbours": {"Sc": "3 P at 2.61 Å, 3 Te at 3.04 Å and 3 Hf at 3.48 Å [ScP₃Te₃ trigonal prism]", "Hf": "3 P at 2.56 Å, 3 Te at 2.96 Å and 3 Sc at 3.48 Å [HfP₃Te₃ octahedron, angles 80 to 97°]", "P": "3 Hf at 2.56 Å and 3 Sc at 2.61 Å", "Te": "3 Hf at 2.96 Å and 3 Sc at 3.04 Å"}, "shortest_distances_of_other_pairs_Å": {"Sc–Sc": 3.82, "Hf–Hf": 3.82}, "lowest_mixture_of_other_formulas": [{"formula": "Sc3Te4", "space_group": "Pbam", "share_of_atoms": 0.35, "formation_energy_eV_per_atom": -1.451, "structure_is_by_analogy": true}, {"formula": "Hf3P2", "space_group": "Pnma", "share_of_atoms": 0.25, "formation_energy_eV_per_atom": -1.26, "structure_is_from": "the Materials Project"}, {"formula": "HfP", "space_group": "P6_3/mmc", "share_of_atoms": 0.2, "formation_energy_eV_per_atom": -1.437, "structure_is_from": "the Materials Project"}, {"formula": "Sc2PTe", "space_group": "P6_3/mmc", "share_of_atoms": 0.2, "formation_energy_eV_per_atom": -1.615, "structure_is_by_analogy": true}], "energy_above_that_mixture_meV_per_atom": 100}, "notes_on_the_results": {"notes": ["The states at the Fermi level are averaged over about 0.1 eV. Its bands overlap so little that this average may be what gives it most of them, so they and the Sommerfeld coefficient are only rough.", "Through its 3 P and 3 Te, Sc shares a face with 1 Hf, edges with 6 Sc and 3 Hf, and corners with 9 Hf. Through its 3 P and 3 Te, Hf shares a face with 1 Sc, edges with 3 Sc and 6 Hf, and corners with 9 Sc.", "The formation energy is relative to hcp Sc (ferromagnetic in r²SCAN, unlike the real metal; the moments lower that metal by about 40 meV per Sc atom), hcp Hf, black P (measured enthalpies usually start from red P or else from white P, which lies higher) and trigonal Te.", "No lower state came from starting with parallel spins.", "It has no gap, as the valence and conduction bands overlap, by at least 0.14 eV.", "With spin–orbit coupling it has no gap, as the valence and conduction bands overlap by at least 0.10 eV. Without it there is none, as they overlap by at least 0.14 eV. The two overlaps come from different k-points, so a change in them needn't all be the coupling's.", "Its bands, in r²SCAN, touch or overlap only slightly, and that functional can close a real gap."]}, "run_times": {"relaxation_and_ground_state": ["The learned potential PET-MAD, first guess at the structure, which DFT may not use (4 atoms): 12 s on 4 vCPUs (AMD EPYC).", "r²SCAN single point, 4 runs (4 atoms): from 9 s (108 k-points, spin-polarised) to 13 s (400 k-points, spin-polarised, light settings) on 4 vCPUs (Intel Xeon), summing to 42 s.", "r²SCAN relaxation (4 atoms, 500 k-points, 5 steps): 14 s on 4 vCPUs (Intel Xeon).", "r²SCAN relaxation (4 atoms, 2,916 k-points, 4 steps): 27 s on 16 vCPUs (Intel Xeon).", "r²SCAN single point with band energies, 3 runs (4 atoms, 500 k-points): from 11 s (bands at 24 k-points) to 19 s (bands at 300 k-points) on 4 vCPUs (Intel Xeon), summing to 42 s.", "r²SCAN single point with band energies (4 atoms, 500 k-points, bands at 970 k-points): 37 s on 16 vCPUs (Intel Xeon).", "r²SCAN single point with density of states (4 atoms, 1,728 k-points): 22 s on 4 vCPUs (Intel Xeon).", "r²SCAN+SOC single point with density of states (4 atoms, 1,728 k-points): 26 s on 16 vCPUs (Intel Xeon).", "r²SCAN+SOC single point with band energies (4 atoms, 1,728 k-points, bands at 10 k-points): 14 s on 16 vCPUs (AMD EPYC).", "Together these used 37 vCPU-minutes."]}}